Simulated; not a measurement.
{"formula": "YHf", "space_group": "P-6m2", "property": "Bader charges", "method": {"name": "r²SCAN, with Bader's analysis of the density", "program": "our DFT code", "known_error": "In our tests on over 100 crystals, our DFT code's and VASP's mean charges of an element differed by 0.01 e in the median, and by about 0.3 e at most, in perchlorates, where our DFT code's match a calculation with all the electrons."}, "notes": ["A Bader charge is not an oxidation state: in a salt it's usually smaller, and in an alloy it also counts how the atoms share the space.", "Our own script averages the atoms' charges, and gives any maximum of the density on a bond between two like atoms of a non-metal or metalloid to those atoms.", "Electrons between the atoms, as in an electride, count as an atom's unless the density has a maximum there.", "The values leave out spin–orbit coupling."], "values": {"mean_charges_e": {"Y": 0.96, "Hf": -0.96}, "mean_basin_volumes_Å3": {"Y": 19.9, "Hf": 33.4}}, "structure": {"cell": {"a": 3.394, "c": 5.348}, "sites": [["Y", "1a", 0, 0, 0], ["Hf", "1d", "1/3", "2/3", 0.5]], "relaxed_in": "r²SCAN", "starting_structure": "a calculated one from the Open Quantum Materials Database"}, "ground_state": {"method": "r²SCAN", "program": "our DFT code", "energy_above_hull_meV_per_atom": 204, "magnetic_order": "none"}, "run_times": {"this_property": ["Our DFT code, r²SCAN single point with Bader charges (2 atoms, 5,200 k-points): 17 s on 4 vCPUs (Intel Xeon)."]}}